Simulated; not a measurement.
{"formula": "In3MoO7", "space_group": "P2_1", "property": "band gap", "method": {"name": "HSE06, without phonons or spin–orbit coupling", "program": "dft", "known_error": "In our one test on a magnet of a 4d or 5d metal HSE06's gap was about 2 eV wider than the measured one, and in 44 magnetic insulators of 3d metals it missed by 0.7 eV on average."}, "notes": ["Those differ slightly, which adds to the error of any difference between the runs, and can by itself fail a check.", "The least direct gap is taken within one spin.", "HSE06's band edges were sought on its k-mesh, at points where the ground state's bands lie at or near their edges, and where its own levels pointed to a narrower gap. So a place that symmetry doesn't fix is usually taken from those bands, and is only rough.", "HSE06 with spin–orbit coupling isn't set up here for magnets.", "Spin–orbit coupling, which is left out, may change this gap.", "An atomic sphere holds only a third to three quarters of a 4d or 5d ion's spin.", "Coordinates of k are in the reciprocal axes of the conventional cell.", "The remaining notes are on the crystal's structure and ground state.", "The gap in r²SCAN+U may be too narrow, but a U on Mo or W can also open a gap in a crystal that is really a metal.", "r²SCAN+U can choose the wrong magnetic order, or give one to a crystal that really has none.", "A U can give moments to a compound with one d electron that really has none, as it does the metal SrVO₃, and VO₂, whose ions really pair.", "With a U, an order of the d orbitals can distort a crystal far more than it really does."], "caution": "Some of these results are doubtful; see the notes after them.", "values": {"band_gap_eV": 1.37, "gap_type": "between opposite spins", "valence_top_at": "near k = (0.5, 0.31, −0.07)", "conduction_bottom_at": "Γ", "least_direct_gap_eV": 1.95, "least_direct_gap_at": "Γ", "band_gap_with_spin_orbit_eV": null, "sizes_of_the_largest_moments_within_atomic_spheres_μB": {"Mo": 0.46}}, "structure": {"cell": {"a": 6.093, "b": 7.248, "c": 6.379, "beta": 108.63}, "sites": [["In", "2a", 0.0024, 0, 0.0234], ["In", "2a", 0.4616, 0.9893, 0.5022], ["In", "2a", 0.488, 0.25, 0.9779], ["Mo", "2a", 0.0016, 0.7556, 0.5032], ["O", "2a", 0.0684, 0.0001, 0.4133], ["O", "2a", 0.1045, 0.2291, 0.8473], ["O", "2a", 0.1137, 0.7788, 0.8334], ["O", "2a", 0.2871, 0.6898, 0.4997], ["O", "2a", 0.3188, 0.2743, 0.5548], ["O", "2a", 0.3809, 0.0032, 0.1576], ["O", "2a", 0.3875, 0.4919, 0.1466]], "relaxed_in": "r²SCAN+U (U = 2.7 eV on Mo)", "starting_structure": "a calculated one from the Alexandria database"}, "ground_state": {"method": "r²SCAN+U", "program": "dft", "energy_above_hull_meV_per_atom": 81, "band_gap_eV": 1.17, "magnetic_order": "ferromagnetic", "kind_of_order_is_decided_in_this_method": false}, "notes_on_the_results": {"notes": ["The valence top is in the majority spin, and the conduction bottom in the other.", "HSE06 can hold up moments and open a false gap in a compound of a 4d or 5d metal that is really a metal, as many ruthenates and molybdates are.", "The remaining notes are on the crystal's structure and ground state.", "The crystal's relaxation began in space group C222_1 with 22 atoms in the primitive cell, and didn't keep that symmetry.", "The magnetic order is undecided, since an order that lay near or below parallel spins in rougher runs has no final run on this structure."]}, "run_times": {"this_property": ["HSE06 single point with band energies (22 atoms, 32 k-points, bands at 8 k-points, spin-polarised): 2.3 min on 16 vCPUs (AMD EPYC).", "PBEsol+U single point, 2 runs (22 atoms, 8 k-points, spin-polarised): 11 to 12 s each on 4 vCPUs (AMD EPYC).", "PBEsol+U search for the lowest filling of the orbitals (22 atoms, 8 k-points, spin-polarised, light settings): 88 s on 4 vCPUs (AMD EPYC).", "HSE06 single point with band energies (22 atoms, 32 k-points, bands at 8 k-points, spin-polarised): 9.8 min on 16 vCPUs (AMD EPYC).", "Together these used 3.3 vCPU-hours."]}}